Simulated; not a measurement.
{"series": "adsorption of a growth species, as the crystal changes (reaction: InCl(g) → InCl*; face: (001)-2×4 with mixed dimers; cover: none)", "what_changes": "the crystal", "about": "These values are gathered from the members' own records, and the series may have further members that aren't given here. A pair of members is compared in the methods that have both. The methods disagree on it if two put it in opposite orders, each by more than any stated margin, and it's otherwise too close to tell if one is within that margin. Signs are counted likewise. A percentage is null where the mean size is within the margin. Agreement between methods doesn't show that they're right.", "quantities": [{"quantity": "the adsorption energy, in eV", "methods_and_checks": ["Plane-wave PAW DFT on slabs in VASP 6.6.1, with no zero-point terms. A learned potential proposed the structures, r²SCAN+rVV10 converged them, and any other method is a single point on those. This sort of step hasn't been checked against measurements. Where 17 of our saddles' energies from the gas were set against experiments, mostly for small molecules on silicon and metals, r²SCAN+rVV10 was off by 0.38 eV on average (70% of their mean size), and too low in 16. On the same structures the error was 0.30 eV (55%) in rev-vdW-DF2, 0.28 eV (51%) in RPBE. These checks, and any counts of repeated searches, are from calculations in our DFT code, another code. On our DFT code's structures for 81 cases, VASP's barriers and energies differed from that code's by a mean 0.016 eV in r²SCAN+rVV10 (1.4% of their mean size), by 0.009 eV or less in HSE06-D3(BJ) and RPBE (under 1%), and by 0.031 eV in rev-vdW-DF2 (3%). In the 38 quickest of 64 cases that were repeated whole, r²SCAN+rVV10's values differed by a median 0.013 eV (1%). But three of those searches ended with another path or site, and had values up to fourfold, or 1.5 eV, apart. RPBE has no dispersion term, so can put a state that dispersion binds, as it does a large adsorbed molecule, far too high. The methods' agreement is therefore also counted without it."], "members": [{"member": "GaP", "r²SCAN+rVV10": -1.4, "HSE06-D3(BJ)": -1.52, "rev-vdW-DF2": -1.22, "RPBE": -0.62}, {"member": "InP", "r²SCAN+rVV10": -1.47, "HSE06-D3(BJ)": -1.55, "rev-vdW-DF2": -1.31, "RPBE": -0.59}], "agreement": {"margin": 0.03, "all methods but RPBE": {"on_each_member's_sign": {"agree": 2, "disagree": 0}, "on_each_pair's_order": {"agree": 0, "disagree": 0, "too_close_to_tell": 1}}, "all methods": {"on_each_member's_sign": {"agree": 2, "disagree": 0}, "on_each_pair's_order": {"agree": 0, "disagree": 0, "too_close_to_tell": 1}}, "HSE06-D3(BJ) against r²SCAN+rVV10": {"on_each_member's_sign": {"agree": 2, "disagree": 0}, "on_each_pair's_order": {"agree": 0, "disagree": 0, "too_close_to_tell": 1}, "mean_difference": -0.1, "mean_absolute_difference_as_percent_of_the_mean_size": 7.0, "mean_absolute_difference_in_changes_between_members_as_percent_of_their_mean_size": 57.1}, "rev-vdW-DF2 against r²SCAN+rVV10": {"on_each_member's_sign": {"agree": 2, "disagree": 0}, "on_each_pair's_order": {"agree": 1, "disagree": 0}, "mean_difference": 0.17, "mean_absolute_difference_as_percent_of_the_mean_size": 11.8, "mean_absolute_difference_in_changes_between_members_as_percent_of_their_mean_size": 28.6}, "RPBE against r²SCAN+rVV10": {"on_each_member's_sign": {"agree": 2, "disagree": 0}, "on_each_pair's_order": {"agree": 0, "disagree": 0, "too_close_to_tell": 1}, "mean_difference": 0.83, "mean_absolute_difference_as_percent_of_the_mean_size": 57.8, "mean_absolute_difference_in_changes_between_members_as_percent_of_their_mean_size": 142.9}}}]}